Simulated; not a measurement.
{"formula": "SrAu2Sn2", "space_group": "C2/m", "property": "Bader charges", "method": {"name": "r²SCAN, with Bader's analysis of the density", "program": "our DFT code", "known_error": "In our tests on over 100 crystals, our DFT code's and VASP's mean charges of an element differed by 0.01 e in the median, and by about 0.3 e at most, in perchlorates, where our DFT code's match a calculation with all the electrons."}, "notes": ["A Bader charge is not an oxidation state: in a salt it's usually smaller, and in an alloy it also counts how the atoms share the space.", "Our own script averages the atoms' charges, and gives any maximum of the density on a bond between two like atoms of a non-metal or metalloid to those atoms.", "Electrons between the atoms, as in an electride, count as an atom's unless the density has a maximum there.", "The values leave out spin–orbit coupling."], "caution": "The crystal's structure or ground state is in some doubt; see the notes after the results.", "structure": {"cell": {"a": 6.757, "b": 6.912, "c": 6.276, "beta": 119.43}, "sites": [["Sr", "2a", 0, 0, 0], ["Au", "4h", 0, 0.21, 0.5], ["Sn", "4i", 0.4021, 0, 0.7366]], "relaxed_in": "r²SCAN", "starting_structure": "a calculated one from the Alexandria database"}, "values": {"mean_charges_e": {"Sr": 1.45, "Au": -0.89, "Sn": 0.16}, "mean_basin_volumes_Å3": {"Sr": 20.7, "Au": 27.3, "Sn": 26.1}}, "ground_state": {"method": "r²SCAN", "program": "our DFT code", "energy_above_hull_meV_per_atom": 28, "magnetic_order": "none"}, "notes_on_the_results": {"notes": ["The remaining notes are on the crystal's structure and ground state.", "The crystal lies 28 meV per atom above another structure of this formula, one from the Materials Project in space group P4/nmm."]}, "run_times": {"this_property": ["Our DFT code, r²SCAN single point with Bader charges (5 atoms, 800 k-points): 52 s on 4 vCPUs (Intel Xeon)."]}}